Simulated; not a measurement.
{"material": "amorphous SiO₂/largely crystalline HfO₂ with an oxide layer of 75% Mo and 25% V", "family": "dipole layers between amorphous silica and largely crystalline hafnia", "design": {"dopant": "V", "codopant": "Mo", "share": 75}, "added_cations_1e14_per_cm2": {"Mo": 5.44, "V": 1.81}, "method": "Learned potentials made this structure. NEP89 quenched the two films, and PET-MAD relaxed them, and then, with every mass set to 25 u, melted the middle of the stack at 5000 K, held it at 3200 K for 4.5 ps, cooled it to 1400 K in 9 ps and then to 100 K, and relaxed it. r²SCAN at 500 eV (PAW, Γ point, dipole correction) then relaxed it for up to 12 steps, towards 0.12 eV/Å. Atoms tagged 0 stayed where the potentials put them, and those tagged 2 moved as one body. The undoped stacks' and crystalline oxides' values were calculated beforehand in the DFT code, with the same PAW files. A threshold shift is the vacuum step of a blank, which is the same stack with a layer of HfO₂, less this stack's.", "check_against_measurements": "This method missed its check: for six elements, differences between mean shifts were 0.32 V off, where 0.25 was allowed and predicting no change gives 0.44. That supports a large change's direction, and not its size. The other quantities are unchecked. No measured shift was compared for Mo. No measured shift was compared for V.", "limits": "There is no silicon channel, gate metal or fixed charge, and the layer was put at the interface by hand. The potentials have no explicit long-range electrostatics. PET-MAD's energies favour large dipoles more than r²SCAN's do, so it probably exaggerates differences between layers. The slab's free faces can set its gap. The melt's height is fixed by an assumed volume for each oxide, which the added thickness mostly repeats.", "note": "This is one small glass. Its step scatters from glass to glass by 0.6 to 1.2 V, depending on the layer, so only the mean of many is a prediction. A state's shares are as the DFT code divides it among the atoms, and another division would give other shares.", "zero_of_the_shifts": "The blank only adds HfO₂ to HfO₂, which should shift nothing, yet its vacuum step lies 0.26 ± 0.05 V from that of the stack with no layer, for an unknown cause. So the zero of these shifts is unsure by about that much, and those from the blank were mostly more negative than the measured ones. This layer's mean shift is negative from the blank and positive from the stack with no layer, so the calculation doesn't show which way it moves a threshold.", "threshold_shift_of_all_cells_V": {"mean": -0.216, "standard_error": 0.086, "cells": 121, "mean_from_the_stack_with_no_layer": 0.033}, "r2SCAN": {"vacuum_step_hafnia_less_silica_eV": -2.62, "slab_gap_eV": 1.847, "highest_filled_state_shares": {"Si": 0.02, "O": 0.96, "Hf": 0.0, "V": 0.01, "Mo": 0.0}, "lowest_empty_state_shares": {"Si": 0.0, "O": 0.38, "Hf": 0.05, "V": 0.0, "Mo": 0.57}, "threshold_shift_V": 1.216, "largest_force_left_eV_per_angstrom": 0.116, "dopants": {"Mo": {"effective_coordination_number": 4.28, "oxygen_bond_angstrom": 1.803, "share_of_its_oxygens_on_Si": 0.15, "share_of_its_oxygens_on_Hf": 0.63}, "V": {"effective_coordination_number": 3.68, "oxygen_bond_angstrom": 1.72, "share_of_its_oxygens_on_Si": 0.25, "share_of_its_oxygens_on_Hf": 0.5}}, "Si_O_Si_bridges": 44, "oxygens_on_one_Si": 8, "O_O_bonds": 0}, "structure_from_the_learned_potentials": {"cell_angstrom": [10.5, 10.5, 30.0], "elements": "Si O Si O O Si Si O Si O O O O Si O Si O O O O Si O Si O O Si Si Si O O O O Si O O Si O O O Si O O O Si O Si O O O O O O O Si Si O O O O O O O Si Si Si O Si O O Si O O O Hf O O O Hf Hf O Hf O O O O O O O O O O Hf O O O Hf O O O Hf O O O O O Hf O O O Hf O Hf O Hf Hf O Hf O O O O O Hf Hf O Hf Hf O O O Hf O Hf Hf O O Hf O O O Hf O Hf Hf O V O Mo O Mo O Mo O O O O O O O V Mo Mo Mo O O O O O O O O O O O O", "tags": "0000110001101111111110100001111010101101010011010100110011100000000011001221112122121221222111111121221122212212212212111222111122122112212221111111111111111111111111111111111", "positions_angstrom": [[4.75, 7.036, 8.373], [2.42, 5.132, 5.627], [0.911, 1.338, 5.892], [9.968, 1.146, 5.123], [7.76, 0.798, 12.001], [7.348, 5.667, 9.03], [4.015, 5.354, 6.005], [6.361, 6.863, 8.583], [9.177, 10.267, 5.556], [9.983, 7.928, 9.139], [5.483, 1.882, 13.89], [8.077, 5.046, 7.726], [0.226, 0.851, 17.101], [3.858, 0.595, 10.453], [6.627, 4.372, 9.651], [0.1, 10.421, 13.632], [2.546, 4.203, 10.224], [10.044, 7.457, 11.744], [4.474, 0.659, 8.964], [1.948, 8.675, 9.496], [1.508, 4.72, 9.092], [4.184, 5.686, 7.614], [3.069, 8.195, 10.591], [8.884, 2.545, 7.838], [4.571, 6.675, 5.217], [6.017, 2.934, 5.98], [1.333, 4.062, 6.221], [7.06, 3.045, 10.473], [2.681, 7.506, 11.984], [8.124, 1.887, 14.541], [3.724, 9.596, 10.974], [9.097, 10.41, 7.196], [9.998, 3.881, 11.126], [2.568, 8.235, 5.236], [2.526, 1.52, 10.536], [8.727, 3.839, 6.865], [10.184, 0.033, 12.081], [6.809, 1.655, 9.603], [7.56, 3.459, 5.775], [9.109, 7.723, 10.463], [10.188, 4.301, 6.228], [6.171, 3.27, 11.815], [1.618, 2.688, 5.386], [0.97, 7.788, 8.589], [1.565, 6.283, 8.72], [8.914, 0.1, 11.062], [4.386, 8.223, 7.313], [2.803, 4.488, 17.586], [6.209, 0.022, 7.232], [9.529, 0.732, 9.651], [0.701, 8.116, 7.054], [10.209, 9.089, 5.036], [0.015, 4.438, 9.678], [2.316, 2.964, 11.264], [6.171, 10.5, 5.602], [0.667, 1.459, 7.492], [8.229, 6.395, 10.172], [4.893, 1.147, 11.527], [4.112, 7.236, 9.818], [5.818, 1.536, 5.141], [7.659, 10.104, 5.026], [1.819, 3.884, 7.742], [4.148, 8.184, 5.69], [5.887, 1.155, 8.342], [1.2, 8.951, 5.75], [4.926, 4.071, 5.588], [9.696, 1.158, 8.082], [5.078, 9.391, 5.101], [8.641, 3.07, 10.832], [4.945, 2.439, 12.474], [1.77, 10.483, 5.762], [5.759, 2.565, 7.551], [6.697, 7.682, 21.197], [4.309, 2.477, 24.55], [0.309, 9.481, 22.961], [1.472, 4.205, 21.296], [8.707, 5.235, 18.703], [5.543, 9.339, 20.835], [6.975, 7.727, 23.447], [4.058, 0.575, 20.706], [4.311, 5.976, 24.548], [3.166, 0.728, 24.971], [9.492, 5.184, 14.694], [5.608, 7.726, 24.919], [6.51, 0.694, 21.224], [0.311, 5.979, 22.961], [5.559, 9.48, 22.963], [4.692, 8.898, 19.045], [0.356, 4.227, 24.916], [8.085, 2.477, 23.158], [8.087, 5.977, 23.156], [9.32, 5.487, 16.616], [9.547, 0.598, 20.826], [5.073, 0.336, 16.761], [0.537, 7.255, 14.167], [2.812, 4.288, 19.723], [3.727, 8.654, 15.153], [2.664, 6.105, 15.103], [8.415, 4.227, 24.969], [0.08, 6.062, 20.866], [5.556, 2.478, 22.962], [3.167, 7.728, 24.97], [10.32, 3.55, 16.595], [4.092, 5.983, 19.472], [0.306, 2.476, 22.958], [9.56, 2.476, 24.546], [3.164, 4.228, 24.974], [9.625, 5.001, 12.198], [5.606, 4.226, 24.919], [9.563, 9.476, 24.549], [9.416, 4.265, 21.082], [9.56, 5.976, 24.546], [0.359, 0.728, 24.918], [4.121, 1.967, 17.048], [1.724, 4.227, 23.445], [2.837, 9.478, 23.159], [4.699, 8.869, 16.83], [5.559, 5.977, 22.962], [5.076, 3.499, 16.209], [1.489, 7.679, 21.371], [4.077, 2.483, 19.076], [8.417, 0.729, 24.973], [4.311, 9.478, 24.548], [6.974, 0.727, 23.448], [9.001, 7.484, 16.38], [0.059, 9.428, 20.913], [5.423, 6.015, 20.962], [2.394, 2.213, 16.028], [2.834, 2.478, 23.16], [2.838, 5.976, 23.159], [5.556, 2.516, 20.717], [5.607, 0.729, 24.92], [1.723, 0.727, 23.444], [2.895, 7.695, 19.756], [1.734, 9.555, 19.661], [8.086, 9.478, 23.165], [1.726, 7.727, 23.445], [0.725, 6.169, 16.95], [8.417, 7.724, 24.973], [0.358, 7.729, 24.917], [6.973, 4.227, 23.445], [4.269, 4.11, 21.107], [2.387, 8.02, 13.865], [0.001, 2.376, 20.862], [0.249, 1.449, 14.307], [8.234, 3.916, 19.665], [9.588, 7.746, 20.524], [0.594, 2.06, 16.0], [6.723, 3.102, 19.191], [5.667, 5.164, 15.829], [8.369, 10.088, 17.013], [2.477, 6.095, 16.83], [7.336, 5.169, 16.417], [9.555, 9.623, 14.579], [1.584, 2.414, 19.454], [2.845, 0.454, 17.988], [4.701, 6.36, 16.759], [1.564, 9.777, 13.705], [6.493, 8.306, 16.27], [7.105, 1.026, 13.68], [2.592, 0.815, 19.681], [8.165, 8.996, 15.765], [9.623, 6.479, 13.37], [5.568, 5.481, 14.179], [3.454, 3.12, 12.44], [4.183, 7.784, 21.302], [1.56, 6.015, 19.481], [8.176, 7.318, 13.728], [8.319, 9.123, 10.697], [1.486, 0.823, 21.342], [0.759, 3.025, 11.738], [7.011, 9.997, 14.426], [6.797, 4.346, 21.251], [9.26, 2.676, 19.222], [2.823, 7.741, 17.622]]}, "structure_after_r2SCAN": {"cell_angstrom": [10.5, 10.5, 30.0], "elements": "Si O Si O O Si Si O Si O O O O Si O Si O O O O Si O Si O O Si Si Si O O O O Si O O Si O O O Si O O O Si O Si O O O O O O O Si Si O O O O O O O Si Si Si O Si O O Si O O O Hf O O O Hf Hf O Hf O O O O O O O O O O Hf O O O Hf O O O Hf O O O O O Hf O O O Hf O Hf O Hf Hf O Hf O O O O O Hf Hf O Hf Hf O O O Hf O Hf Hf O O Hf O O O Hf O Hf Hf O V O Mo O Mo O Mo O O O O O O O V Mo Mo Mo O O O O O O O O O O O O", "tags": "0000110001101111111110100001111010101101010011010100110011100000000011001221112122121221222111111121221122212212212212111222111122122112212221111111111111111111111111111111111", "positions_angstrom": [[4.75, 7.036, 8.373], [2.42, 5.132, 5.627], [0.911, 1.338, 5.892], [9.968, 1.146, 5.123], [7.883, 0.791, 12.034], [7.346, 5.663, 9.029], [4.015, 5.354, 6.005], [6.361, 6.863, 8.583], [9.177, 10.267, 5.556], [9.979, 7.895, 9.134], [5.553, 1.799, 13.903], [8.077, 5.046, 7.726], [0.523, 0.685, 17.053], [3.87, 0.596, 10.466], [6.658, 4.359, 9.676], [0.274, 10.352, 13.598], [2.604, 4.218, 10.224], [10.091, 7.409, 11.73], [4.483, 0.654, 8.979], [1.929, 8.69, 9.505], [1.552, 4.726, 9.092], [4.184, 5.686, 7.614], [3.067, 8.205, 10.572], [8.884, 2.545, 7.838], [4.571, 6.675, 5.217], [6.017, 2.934, 5.98], [1.333, 4.062, 6.221], [7.116, 3.019, 10.46], [2.704, 7.45, 11.943], [8.206, 1.853, 14.571], [3.688, 9.606, 11.002], [9.097, 10.41, 7.196], [10.04, 3.861, 11.124], [2.568, 8.235, 5.236], [2.56, 1.549, 10.561], [8.727, 3.839, 6.865], [10.306, -0.02, 12.064], [6.834, 1.636, 9.597], [7.56, 3.459, 5.775], [9.123, 7.697, 10.463], [10.188, 4.301, 6.228], [6.262, 3.198, 11.835], [1.618, 2.688, 5.386], [0.97, 7.788, 8.589], [1.595, 6.294, 8.738], [9.009, 0.077, 11.074], [4.386, 8.223, 7.313], [3.137, 4.335, 17.514], [6.209, 0.022, 7.232], [9.569, 0.714, 9.655], [0.701, 8.116, 7.054], [10.209, 9.089, 5.036], [0.066, 4.444, 9.701], [2.385, 2.995, 11.284], [6.171, 10.5, 5.602], [0.667, 1.459, 7.492], [8.216, 6.393, 10.186], [4.93, 1.111, 11.536], [4.124, 7.262, 9.813], [5.818, 1.536, 5.141], [7.659, 10.104, 5.026], [1.819, 3.884, 7.742], [4.148, 8.184, 5.69], [5.887, 1.155, 8.342], [1.2, 8.951, 5.75], [4.926, 4.071, 5.588], [9.696, 1.158, 8.082], [5.078, 9.391, 5.101], [8.705, 3.029, 10.797], [5.021, 2.392, 12.489], [1.77, 10.483, 5.762], [5.759, 2.565, 7.551], [7.15, 7.454, 21.16], [4.763, 2.25, 24.514], [0.762, 9.254, 22.926], [1.939, 3.972, 21.253], [8.982, 5.002, 18.665], [5.994, 9.103, 20.783], [7.429, 7.5, 23.411], [4.547, 0.408, 20.595], [4.765, 5.749, 24.513], [3.62, 0.501, 24.936], [9.842, 5.08, 14.66], [6.062, 7.498, 24.884], [6.963, 0.452, 21.224], [0.765, 5.752, 22.926], [6.013, 9.253, 22.927], [5.086, 8.684, 19.01], [0.81, 4.0, 24.88], [8.539, 2.25, 23.122], [8.541, 5.75, 23.12], [9.615, 5.369, 16.549], [10.027, 0.385, 20.83], [5.37, 0.151, 16.652], [0.704, 7.212, 14.105], [3.266, 4.085, 19.653], [3.92, 8.533, 15.122], [2.841, 5.971, 15.051], [8.869, 4.0, 24.934], [0.538, 5.839, 20.841], [6.01, 2.251, 22.927], [3.621, 7.501, 24.935], [10.587, 3.405, 16.583], [4.548, 5.776, 19.434], [0.76, 2.249, 22.923], [10.014, 2.249, 24.51], [3.618, 4.001, 24.938], [9.552, 4.971, 12.174], [6.06, 3.999, 24.883], [10.017, 9.249, 24.514], [9.868, 4.064, 21.046], [10.014, 5.749, 24.511], [0.813, 0.501, 24.883], [4.421, 1.772, 16.922], [2.178, 4.0, 23.41], [3.291, 9.251, 23.124], [4.96, 8.687, 16.74], [6.013, 5.75, 22.926], [5.448, 3.331, 16.25], [1.938, 7.462, 21.346], [4.452, 2.275, 18.987], [8.871, 0.502, 24.938], [4.765, 9.25, 24.512], [7.428, 0.5, 23.412], [9.278, 7.38, 16.394], [0.521, 9.201, 20.873], [5.889, 5.778, 20.918], [2.67, 2.056, 15.957], [3.288, 2.251, 23.125], [3.292, 5.749, 23.124], [5.956, 2.234, 20.67], [6.061, 0.502, 24.885], [2.177, 0.5, 23.408], [3.346, 7.494, 19.726], [2.198, 9.351, 19.657], [8.54, 9.251, 23.13], [2.179, 7.5, 23.409], [1.006, 6.009, 16.996], [8.87, 7.498, 24.937], [0.812, 7.502, 24.882], [7.427, 4.0, 23.409], [4.727, 3.88, 21.039], [2.54, 7.944, 13.827], [0.452, 2.174, 20.823], [0.419, 1.377, 14.28], [8.647, 3.683, 19.652], [10.041, 7.518, 20.509], [0.858, 1.923, 15.972], [7.158, 2.808, 19.204], [5.953, 4.995, 15.765], [8.513, 9.948, 16.995], [2.755, 5.95, 16.785], [7.633, 5.088, 16.305], [9.766, 9.537, 14.572], [2.003, 2.2, 19.379], [3.188, 0.229, 17.921], [4.946, 6.207, 16.636], [1.744, 9.715, 13.669], [6.73, 8.108, 16.145], [7.214, 0.961, 13.71], [3.026, 0.635, 19.612], [8.398, 8.857, 15.734], [9.769, 6.417, 13.342], [5.788, 5.201, 14.102], [3.542, 3.115, 12.452], [4.639, 7.572, 21.281], [2.005, 5.803, 19.455], [8.322, 7.196, 13.817], [8.378, 9.108, 10.748], [1.979, 0.626, 21.304], [0.831, 3.085, 11.784], [7.218, 9.915, 14.413], [7.258, 4.136, 21.221], [9.722, 2.474, 19.198], [3.142, 7.572, 17.616]]}, "run_times": ["melt and quench of 2 cells with the learned potential PET-MAD, 64 runs (175 atoms): 3,344 to 6,126 s each on 4 vCPUs (AMD EPYC, Intel Xeon).", "r²SCAN relaxation, 128 runs (175 atoms): 108 to 1,922 s each on 16 vCPUs (AMD EPYC, Intel Xeon).", "HSE06 single point, 3 runs (175 atoms): 608 to 1,364 s each on 16 vCPUs (AMD EPYC, Intel Xeon)."]}